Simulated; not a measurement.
{"material": "amorphous In₁₇Sn₉Se₇₄", "family": "selector and phase-change alloys", "design": {"base": "Se", "second": "In", "second_percent": 17, "third": "Sn", "third_percent": 9, "fourth": null, "fourth_percent": 0}, "nominal_atomic_percent": {"In": 17.0, "Se": 74.0, "Sn": 9.0}, "method": "One cell of this glass, which learned potentials quenched from the melt and DFT then relaxed. One cell's values scatter about the glass's. The melts were cooled under a load, which was chosen to bring six trial glasses near their measured densities. So fast a quench leaves more disorder than a real glass has, and the composition may really crystallise or unmix. VASP then calculated the cells in r²SCAN+rVV10 at one k-point, without spin. A cell counts as relaxed if no force is over 0.15 eV/Å. A learned potential proposes how the ions follow a strain or a field, and directions in which it slides are pinned. That can leave one cell's modulus a fifth too high. The moduli are Voigt's averages, an upper bound. Neighbours are counted within 0.4 Å of the sum of their covalent radii but not across four-membered rings, and their means are over the atoms. The mean bond length averages each kind of bond's median. The formation energy is from the elements' crystals and molecules, whose runs had their own cutoff and k-meshes, with no correction. The electrons' responses are plain r²SCAN's. The spectrum is of independent electrons on a finer mesh, with the empty bands raised by HSE06's shift. Tauc's line is fitted where α is 100,000 to 400,000 per cm. The index is at 1550 nm, from that spectrum alone. The index leaves out the defects' absorption, below the Tauc gap or under 0.25 eV in r²SCAN. A nearly gapless cell's index can be a fifth from the others'.", "check_against_measurements": {"summary": "Against measurements on chalcogenide films and glasses, this method's mean error, and its root-mean-square error in a change, were: density 3% low and 4% (32 cases, and 1 with no value); Young's modulus 14% low and 20% (32 cases); index 7% high and 11% (18 cases); dielectric constant κ 4% high and 24% (8 cases, and 2 with no value); Tauc gap 22% low and 29% (27 cases). Over amorphous materials of all sorts, they were 1% high and 2% for 50 bond lengths, and 1% high and 13% for 53 coordination numbers. Between like materials the Tauc gap did no better than predicting no change. There were too few cases to judge dielectric constant κ. No formation energy or thermal conductivity was compared.", "properties": {"density": {"bar": "met", "least_change_taken_as_resolved": "10%"}, "Young's modulus": {"bar": "missed, with an error in a change of 20%, against a bar of 13% and 44% for predicting no change", "least_change_taken_as_resolved": "22%"}, "refractive index": {"bar": "missed, with an error in a change of 11%, against a bar of 3.5% and 22% for predicting no change", "least_change_taken_as_resolved": "13%"}, "mean bond length": {"bar": "missed, with an error in a change of 2.7% among films, against a bar of 2% and 22% for predicting no change", "least_change_taken_as_resolved": "4%"}, "mean coordination number": {"bar": "missed, with an error in a change of 13% (15% among films), against a bar of 10% and 69% for predicting no change", "least_change_taken_as_resolved": "17%"}}, "failed": {"Tauc gap, between like materials": "an error in a change of 29%, against a bar of 9% and 24% for predicting no change"}}, "atoms_in_the_cell": {"In": 18, "Se": 76, "Sn": 9}, "density_g_per_cm3": 5.217, "youngs_modulus_gpa": 26.814, "mean_coordination": 3.126, "mean_bond_length_angstrom": 2.629, "formation_energy_ev_per_atom": -0.293, "bulk_modulus_gpa": 23.152, "shear_modulus_gpa": 10.258, "failures": [], "structure_from_the_learned_potential": {"cubic_cell_side_angstrom": 14.155, "positions_angstrom": {"In": [[6.236, 7.707, 4.413], [11.622, 8.394, 9.695], [12.063, 10.703, 12.934], [1.747, 1.248, 2.582], [4.184, 6.297, 11.847], [5.57, 2.989, 9.608], [11.145, 6.469, 13.777], [12.403, 4.21, 11.029], [9.219, 4.529, 2.679], [0.116, 11.487, 3.45], [12.708, 9.109, 5.93], [13.727, 7.91, 2.204], [1.873, 3.899, 10.135], [5.734, 9.367, 8.66], [7.588, 6.483, 13.723], [11.797, 13.216, 6.389], [3.434, 7.433, 1.279], [6.906, 4.208, 5.506]], "Se": [[4.113, 5.195, 9.437], [2.124, 12.881, 12.351], [12.152, 9.76, 3.433], [5.799, 2.943, 12.172], [10.183, 10.088, 11.062], [0.084, 1.338, 4.645], [8.697, 10.272, 0.411], [14.133, 11.945, 0.723], [12.957, 12.602, 11.201], [3.799, 6.609, 3.951], [7.36, 1.176, 11.905], [10.638, 11.443, 0.815], [5.368, 2.483, 1.564], [6.792, 11.588, 9.88], [2.934, 7.39, 7.293], [6.256, 6.358, 6.796], [0.048, 1.985, 10.832], [5.241, 0.262, 0.814], [7.688, 3.049, 8.106], [12.699, 3.93, 3.199], [9.523, 4.371, 5.414], [5.814, 8.787, 1.771], [12.359, 3.604, 7.524], [2.683, 11.75, 10.354], [10.722, 6.413, 11.117], [10.959, 1.108, 12.301], [11.117, 0.588, 8.469], [13.127, 14.055, 0.63], [2.386, 7.987, 12.822], [5.202, 5.686, 0.038], [5.7, 10.024, 5.959], [10.178, 2.841, 10.881], [8.36, 8.794, 8.445], [0.303, 13.279, 7.465], [0.88, 10.534, 5.923], [12.88, 4.432, 13.632], [5.618, 11.527, 12.666], [6.506, 1.032, 4.311], [2.039, 3.926, 5.933], [4.766, 0.653, 8.813], [6.737, 5.267, 3.046], [0.718, 1.408, 0.234], [8.129, 12.599, 8.159], [14.127, 8.995, 9.414], [5.089, 2.337, 5.549], [9.31, 13.86, 5.719], [8.871, 4.848, 9.032], [8.722, 1.257, 0.8], [8.907, 8.236, 4.709], [11.585, 5.994, 2.749], [12.749, 13.753, 3.984], [3.426, 13.378, 5.339], [2.567, 3.993, 12.709], [3.567, 3.089, 2.925], [14.116, 6.983, 4.934], [1.833, 9.424, 2.521], [9.552, 13.456, 11.94], [11.515, 7.149, 7.365], [9.253, 4.555, 14.123], [13.084, 8.328, 13.723], [0.175, 5.899, 10.342], [9.87, 1.962, 2.705], [3.961, 11.418, 0.167], [9.257, 8.001, 0.981], [8.865, 12.023, 4.377], [2.041, 2.459, 7.771], [3.417, 0.692, 12.335], [5.183, 11.003, 2.175], [1.237, 5.867, 1.559], [7.775, 7.21, 11.249], [11.2, 10.863, 7.294], [3.153, 9.064, 8.88], [7.37, 13.64, 1.604], [2.524, 12.959, 3.154], [5.758, 8.415, 11.336], [5.662, 12.974, 5.006]], "Sn": [[8.912, 6.581, 6.888], [0.276, 11.516, 9.429], [0.846, 5.872, 13.083], [13.653, 1.493, 8.417], [2.206, 8.374, 5.003], [13.691, 4.422, 5.513], [8.339, 10.321, 6.297], [5.479, 13.742, 11.077], [10.526, 12.41, 9.724]]}}, "structure_relaxed_by_dft": {"cubic_cell_side_angstrom": 14.274, "positions_angstrom": {"In": [[6.334, 7.71, 4.374], [11.778, 8.442, 9.766], [12.207, 10.679, 12.934], [1.796, 1.174, 2.702], [4.307, 5.944, 12.16], [5.552, 3.066, 9.567], [11.216, 6.538, 13.799], [12.4, 4.294, 11.033], [9.232, 4.618, 2.597], [0.068, 11.597, 3.511], [12.799, 9.138, 5.946], [13.834, 7.953, 2.185], [1.851, 3.887, 10.234], [5.813, 8.816, 8.052], [7.486, 7.001, 14.1], [11.886, 13.341, 6.474], [3.355, 7.362, 1.343], [7.131, 4.127, 5.639]], "Se": [[4.132, 5.279, 9.584], [2.383, 12.762, 12.451], [12.247, 9.815, 3.439], [5.811, 2.827, 12.129], [10.275, 10.119, 11.139], [0.099, 1.386, 4.732], [9.054, 10.608, 0.515], [0.241, 12.094, 0.85], [13.139, 12.659, 11.341], [3.807, 6.662, 4.008], [7.412, 1.063, 11.894], [11.123, 11.607, 0.817], [5.215, 2.619, 1.54], [6.772, 11.63, 9.863], [2.702, 7.352, 7.373], [6.265, 6.406, 6.802], [14.272, 2.007, 10.958], [5.152, 0.404, 0.859], [7.772, 3.168, 8.155], [12.715, 4.021, 3.16], [9.715, 4.569, 5.432], [5.821, 8.69, 1.732], [12.445, 3.528, 7.53], [2.734, 11.572, 10.46], [10.729, 6.517, 11.163], [11.087, 1.183, 12.334], [11.222, 0.543, 8.639], [13.516, 14.2, 0.567], [2.548, 7.831, 12.878], [5.273, 5.655, 0.308], [5.799, 10.085, 5.736], [10.208, 2.837, 10.87], [8.395, 8.924, 8.533], [0.331, 13.407, 7.577], [0.877, 10.584, 5.926], [12.9, 4.418, 13.653], [5.986, 11.492, 13.021], [6.591, 1.199, 4.511], [2.013, 4.034, 6.086], [4.964, 0.75, 8.501], [6.736, 5.21, 3.227], [1.031, 1.432, 0.259], [8.245, 12.742, 8.311], [14.242, 9.135, 9.272], [4.903, 2.428, 5.457], [9.407, 14.035, 5.804], [8.791, 5.078, 9.147], [8.896, 1.042, 0.874], [9.02, 8.33, 4.776], [11.627, 6.069, 2.685], [12.854, 13.927, 4.065], [3.509, 13.53, 5.456], [2.588, 3.894, 12.825], [3.643, 3.068, 3.251], [14.205, 6.99, 4.913], [1.835, 9.44, 2.488], [9.711, 13.604, 12.106], [11.617, 7.198, 7.432], [9.097, 4.89, 14.167], [13.266, 8.349, 13.766], [0.163, 5.904, 10.412], [9.747, 2.043, 2.808], [4.332, 11.562, 0.428], [9.506, 8.278, 0.989], [8.884, 12.254, 4.414], [2.006, 2.484, 7.855], [3.555, 0.493, 12.081], [5.502, 10.93, 2.39], [1.151, 5.82, 1.53], [6.823, 7.84, 11.663], [11.258, 10.926, 7.269], [3.429, 8.853, 8.996], [7.259, 13.819, 1.643], [2.55, 13.016, 3.312], [5.144, 9.466, 12.052], [5.735, 13.195, 5.037]], "Sn": [[9.009, 6.705, 6.941], [0.32, 11.622, 9.536], [0.823, 5.817, 13.159], [13.746, 1.476, 8.546], [2.177, 8.41, 5.006], [13.759, 4.39, 5.499], [8.503, 10.47, 6.324], [5.639, 13.878, 10.691], [10.617, 12.503, 9.881]]}}, "run_times": ["melt and quench on a learned NEP in LAMMPS, and an anneal on PET-MAD-S 1.6, 6 runs (97 to 103 atoms): 802 to 2,134 s each on 4 vCPUs (AMD EPYC, Intel Xeon).", "r²SCAN+rVV10 relaxation in VASP, 6 runs (97 to 103 atoms): 602 to 1,675 s each on 16 vCPUs (AMD EPYC, Intel Xeon).", "r²SCAN response to a field in VASP, 3 runs (97 to 103 atoms): 2,362 to 4,055 s each on 16 vCPUs (AMD EPYC).", "r²SCAN+rVV10 force constants in VASP, 3 runs (97 to 103 atoms): 637 to 1,318 s each on 16 vCPUs (AMD EPYC).", "r²SCAN+rVV10 elastic constants in VASP, 6 runs (97 to 103 atoms): 803 to 1,489 s each on 16 vCPUs (AMD EPYC, Intel Xeon).", "HSE06 levels in VASP, 4 runs (97 to 103 atoms): 237 to 304 s each on 16 vCPUs (AMD EPYC).", "r²SCAN optical spectrum in VASP, 4 runs (97 to 103 atoms): 457 to 868 s each on 16 vCPUs (AMD EPYC).", "r²SCAN response to a field in VASP, with no result: 234 s on 16 vCPUs (AMD EPYC)."]}